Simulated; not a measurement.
{"material": "amorphous Sc₀.₇In₀.₃O₁.₅ on GaN", "family": "amorphous insulators on GaN and silicon carbide", "design": {"channel": "GaN", "host": "Sc", "guest": "In", "share": 0.3, "nitrogen": 0}, "what": "one cell of amorphous Sc₀.₇In₀.₃O₁.₅", "formula": "In13Sc31O66", "method": "Quenched from the melt with the learned potential PET-MAD, which also gave the vibrations, and relaxed with its cell in r²SCAN (our DFT code). The gap with vibrations is from one snapshot, so its difference from the gap at rest is noisy. A gap is at Γ. It passes over one filled level for every 20 anions, and up to as many empty ones that are spread over fewer than ten atoms. Our DFT code is version 0.2.0, and VASP is version 6.6.1, in our patched build r10. PET-MAD gives forces in two ways, as the gradient of its energy and by a quicker direct prediction, which needn't agree with it. This cell was quenched with the gradient, and the glasses in the method's own check against measurements with the direct forces. The optical permittivity is from r²SCAN in VASP.", "check_against_measurements": {"summary": "Barriers for holes were compared with 18 photoemission values from three groups, mostly of simple oxides on GaN. A change of insulator within one group's values was 0.63 eV off, against 1.03 eV for predicting no change, but among the metal oxides alone it was hardly better than predicting no change. Barriers for electrons failed the same check (1.6 eV off, no better than no change), and oxynitrides, the interface's own dipole and the other properties are unchecked.", "properties": {"barrier for holes": {"bar": "missed, with an error in a change of 0.63 eV, where 0.5 was allowed and predicting no change gives 1.03", "least_change_taken_as_resolved": "0.65 eV"}}, "failed": {"barrier for electrons": "an error in a change of 1.63 eV, against a bar of 0.50 and 1.60 for predicting no change"}}, "known_limit": "Against 12 measured cases on GaN and SiC, ten of this method's conduction edges were within about 0.8 eV, as often high as low. MgO's was about 3 eV too low, and that of an oxide of Al and Ti 1.5 eV too high. So a change in the barrier for electrons between insulators was no better than predicting none.", "caveats": ["By our own rule, a cell is partly crystallised if its cations' strongest Bragg peak is over half a perfect crystal's. Glassy ones have 0.15 to 0.4 of it, and some lie between.", "The hybrid's gaps of these glasses can miss those of real films by about 2 eV either way. Silica's is 9.9 eV against a measured 8.9 (Afanas'ev and Stesmans, 2000), and MgO's barriers on GaN are 2.3 eV for holes and 0.1 for electrons, against a measured 1.2 and 2.8 (Supardan and colleagues, 2019)."], "quench_ps": 14.4, "partly_crystallised": false, "density_g_cm3": 4.618, "optical_permittivity_zz": 4.139, "gap_ev": {"r2scan": 3.166, "hse06": 4.156, "dielectric_dependent_pbe0": 4.819, "dielectric_dependent_pbe0_with_vibrations": 4.688}, "cations": {"In": {"anions_around": 5.308, "median_bond_angstrom": 2.146}, "Sc": {"anions_around": 5.968, "median_bond_angstrom": 2.121}}, "largest_force_left_ev_angstrom": 0.03, "structure_from_learned_potential": {"lattice_angstrom": [[11.183, 0.0, 0.0], [0.0, 11.183, 0.0], [0.0, 0.0, 11.183]], "sites_fractional": [["O", 0.4481, 0.0684, 0.5358], ["Sc", 0.683, 0.1846, 0.9739], ["O", 0.6848, 0.6434, 0.6589], ["O", 0.147, 0.762, 0.4024], ["O", 0.4064, 0.3426, 0.3059], ["Sc", 0.9007, 0.3635, 0.9981], ["Sc", 0.1045, 0.4087, 0.183], ["Sc", 0.5783, 0.9271, 0.4955], ["Sc", 0.8772, 0.4931, 0.3104], ["O", 0.3408, 0.432, 0.947], ["Sc", 0.2147, 0.1199, 0.1596], ["O", 0.8535, 0.1788, 0.0342], ["O", 0.8232, 0.1486, 0.3322], ["O", 0.1029, 0.2147, 0.2727], ["O", 0.4504, 0.2603, 0.709], ["O", 0.2842, 0.0272, 0.3131], ["In", 0.4916, 0.6239, 0.579], ["O", 0.8719, 0.48, 0.7154], ["Sc", 0.5027, 0.0967, 0.7001], ["O", 0.0518, 0.0235, 0.7581], ["In", 0.7464, 0.4928, 0.5618], ["In", 0.414, 0.6386, 0.1441], ["Sc", 0.7094, 0.9335, 0.7895], ["O", 0.9175, 0.2282, 0.5699], ["O", 0.7394, 0.8272, 0.4224], ["O", 0.5656, 0.0039, 0.0841], ["O", 0.8532, 0.868, 0.699], ["Sc", 0.1768, 0.359, 0.9038], ["O", 0.5037, 0.481, 0.1497], ["O", 0.8456, 0.7582, 0.1242], ["Sc", 0.2789, 0.4409, 0.3873], ["In", 0.3608, 0.8674, 0.7444], ["O", 0.0906, 0.4269, 0.3786], ["O", 0.716, 0.5325, 0.2308], ["O", 0.3067, 0.7825, 0.197], ["Sc", 0.5649, 0.3657, 0.7944], ["O", 0.9194, 0.9243, 0.9373], ["In", 0.0326, 0.5577, 0.7602], ["O", 0.5094, 0.7655, 0.4592], ["O", 0.1049, 0.0942, 0.5334], ["In", 0.077, 0.2599, 0.4584], ["O", 0.996, 0.2828, 0.8667], ["O", 0.8488, 0.6107, 0.4484], ["O", 0.812, 0.5284, 0.998], ["Sc", 0.9682, 0.0966, 0.9101], ["Sc", 0.8416, 0.9674, 0.3675], ["In", 0.8516, 0.2916, 0.7386], ["In", 0.6847, 0.8461, 0.0831], ["O", 0.731, 0.3353, 0.8967], ["O", 0.5794, 0.5301, 0.9006], ["O", 0.9578, 0.9101, 0.4969], ["Sc", 0.3131, 0.3652, 0.6613], ["O", 0.3591, 0.0414, 0.8012], ["Sc", 0.2029, 0.0825, 0.6869], ["Sc", 0.3969, 0.3339, 0.0995], ["O", 0.2016, 0.4908, 0.765], ["O", 0.0861, 0.771, 0.0916], ["O", 0.7419, 0.0408, 0.5321], ["Sc", 0.4171, 0.9327, 0.2105], ["O", 0.931, 0.3517, 0.1782], ["O", 0.0608, 0.0706, 0.0693], ["O", 0.6004, 0.0696, 0.859], ["O", 0.0561, 0.471, 0.9992], ["Sc", 0.945, 0.1619, 0.1979], ["In", 0.1415, 0.9489, 0.4185], ["O", 0.1891, 0.829, 0.8437], ["O", 0.5589, 0.9117, 0.683], ["O", 0.3099, 0.5582, 0.5131], ["O", 0.5561, 0.7615, 0.1935], ["O", 0.507, 0.2593, 0.9595], ["Sc", 0.9569, 0.9042, 0.1142], ["O", 0.3987, 0.1588, 0.1513], ["In", 0.213, 0.7117, 0.5699], ["Sc", 0.4135, 0.1618, 0.3871], ["O", 0.589, 0.2263, 0.3851], ["O", 0.2118, 0.2907, 0.077], ["Sc", 0.8736, 0.7607, 0.55], ["O", 0.8244, 0.1039, 0.7813], ["O", 0.6855, 0.3243, 0.6462], ["O", 0.5833, 0.5265, 0.4433], ["Sc", 0.4415, 0.0847, 0.976], ["Sc", 0.011, 0.8393, 0.8036], ["O", 0.3112, 0.9777, 0.0538], ["O", 0.2716, 0.2917, 0.5007], ["Sc", 0.9202, 0.0409, 0.6244], ["O", 0.4582, 0.4819, 0.7029], ["Sc", 0.7436, 0.2196, 0.486], ["O", 0.9402, 0.6794, 0.8679], ["O", 0.2417, 0.9017, 0.5977], ["O", 0.2127, 0.247, 0.7577], ["O", 0.3724, 0.7027, 0.9728], ["O", 0.255, 0.5344, 0.2225], ["Sc", 0.3883, 0.5709, 0.8512], ["In", 0.7417, 0.6289, 0.8397], ["Sc", 0.2414, 0.8205, 0.0114], ["In", 0.651, 0.1163, 0.232], ["O", 0.5341, 0.0034, 0.3288], ["In", 0.6501, 0.6823, 0.3436], ["O", 0.7757, 0.3803, 0.4093], ["Sc", 0.9521, 0.636, 0.0508], ["O", 0.6801, 0.7982, 0.9029], ["O", 0.7854, 0.979, 0.1828], ["O", 0.0104, 0.577, 0.2143], ["Sc", 0.6555, 0.459, 0.0559], ["Sc", 0.1535, 0.6868, 0.2468], ["O", 0.3641, 0.6947, 0.7032], ["O", 0.6541, 0.2886, 0.1451], ["Sc", 0.5939, 0.3954, 0.3113], ["O", 0.0044, 0.9762, 0.278], ["O", 0.0398, 0.7062, 0.6444]]}, "structure_after_r2scan": {"lattice_angstrom": [[10.992, 0.002, -0.281], [0.002, 11.463, -0.14], [-0.281, -0.14, 11.258]], "sites_fractional": [["O", 0.4658, 0.0827, 0.5383], ["Sc", 0.6593, 0.2032, 0.9702], ["O", 0.6636, 0.5818, 0.6849], ["O", 0.1158, 0.7621, 0.4137], ["O", 0.4058, 0.3578, 0.3204], ["Sc", 0.8948, 0.3664, 0.9904], ["Sc", 0.1104, 0.421, 0.1716], ["Sc", 0.6022, 0.9356, 0.4914], ["Sc", 0.8967, 0.479, 0.3115], ["O", 0.3475, 0.4197, 0.9516], ["Sc", 0.2096, 0.1184, 0.1671], ["O", 0.8403, 0.1886, 0.022], ["O", 0.8149, 0.1532, 0.3149], ["O", 0.0973, 0.2008, 0.2797], ["O", 0.4825, 0.2703, 0.7349], ["O", 0.2773, 0.0245, 0.3216], ["In", 0.4862, 0.6186, 0.576], ["O", 0.9037, 0.4645, 0.693], ["Sc", 0.5239, 0.107, 0.7052], ["O", 0.0507, 0.0171, 0.7643], ["In", 0.7666, 0.4979, 0.5557], ["In", 0.4072, 0.6336, 0.1604], ["Sc", 0.7335, 0.9416, 0.8065], ["O", 0.927, 0.2234, 0.5608], ["O", 0.7465, 0.828, 0.4142], ["O", 0.5376, 0.979, 0.0934], ["O", 0.8529, 0.8674, 0.6799], ["Sc", 0.1827, 0.3506, 0.9085], ["O", 0.4991, 0.4779, 0.1548], ["O", 0.8353, 0.7602, 0.1179], ["Sc", 0.2743, 0.449, 0.3953], ["In", 0.4208, 0.8687, 0.6713], ["O", 0.0834, 0.4202, 0.3735], ["O", 0.7276, 0.5205, 0.225], ["O", 0.3055, 0.7842, 0.2109], ["Sc", 0.5923, 0.4082, 0.7569], ["O", 0.8964, 0.9318, 0.9252], ["In", 0.0382, 0.566, 0.7729], ["O", 0.498, 0.7904, 0.5151], ["O", 0.1221, 0.0962, 0.542], ["In", 0.0856, 0.2541, 0.4593], ["O", 0.9954, 0.2786, 0.8693], ["O", 0.8534, 0.6151, 0.4422], ["O", 0.8083, 0.5296, 0.996], ["Sc", 0.9607, 0.1, 0.9073], ["Sc", 0.836, 0.975, 0.3516], ["In", 0.8647, 0.2901, 0.725], ["In", 0.6672, 0.844, 0.0846], ["O", 0.7149, 0.3451, 0.8928], ["O", 0.5684, 0.5398, 0.9055], ["O", 0.9625, 0.9273, 0.4883], ["Sc", 0.3209, 0.3436, 0.6824], ["O", 0.379, 0.0187, 0.7799], ["Sc", 0.2075, 0.063, 0.699], ["Sc", 0.4033, 0.3184, 0.106], ["O", 0.2014, 0.4799, 0.7739], ["O", 0.0778, 0.7736, 0.0982], ["O", 0.7552, 0.0483, 0.5101], ["Sc", 0.4058, 0.9393, 0.2219], ["O", 0.9352, 0.3537, 0.1689], ["O", 0.047, 0.0727, 0.0693], ["O", 0.6107, 0.0602, 0.8768], ["O", 0.0571, 0.472, 0.9976], ["Sc", 0.9348, 0.1694, 0.1879], ["In", 0.1419, 0.9505, 0.4201], ["O", 0.1649, 0.8054, 0.8566], ["O", 0.6005, 0.9402, 0.6766], ["O", 0.3073, 0.5876, 0.4935], ["O", 0.5647, 0.7408, 0.1988], ["O", 0.4689, 0.2094, 0.9821], ["Sc", 0.9465, 0.9079, 0.1081], ["O", 0.4008, 0.1558, 0.2033], ["In", 0.2103, 0.7176, 0.5807], ["Sc", 0.4109, 0.1794, 0.3912], ["O", 0.5886, 0.2322, 0.3765], ["O", 0.2132, 0.2887, 0.087], ["Sc", 0.9046, 0.7726, 0.5303], ["O", 0.8233, 0.11, 0.7633], ["O", 0.6987, 0.3298, 0.6275], ["O", 0.5918, 0.5459, 0.4355], ["Sc", 0.4346, 0.0466, 0.9587], ["Sc", 0.0002, 0.8373, 0.8026], ["O", 0.2952, 0.9794, 0.059], ["O", 0.2754, 0.3025, 0.5096], ["Sc", 0.9221, 0.0431, 0.6178], ["O", 0.4366, 0.4825, 0.6936], ["Sc", 0.7498, 0.2224, 0.4719], ["O", 0.9255, 0.6799, 0.8672], ["O", 0.2432, 0.9002, 0.5936], ["O", 0.2246, 0.2294, 0.7733], ["O", 0.3525, 0.6819, 0.9898], ["O", 0.2488, 0.5407, 0.2323], ["Sc", 0.3772, 0.566, 0.8566], ["In", 0.7275, 0.6413, 0.8553], ["Sc", 0.2342, 0.8134, 0.015], ["In", 0.6263, 0.1174, 0.2218], ["O", 0.5488, 0.9925, 0.3296], ["In", 0.6855, 0.6726, 0.3302], ["O", 0.7817, 0.3831, 0.4052], ["Sc", 0.947, 0.64, 0.054], ["O", 0.6648, 0.8055, 0.8999], ["O", 0.7766, 0.9838, 0.1677], ["O", 0.0087, 0.5796, 0.2135], ["Sc", 0.649, 0.4672, 0.0581], ["Sc", 0.1489, 0.6956, 0.257], ["O", 0.369, 0.7026, 0.7138], ["O", 0.6312, 0.292, 0.1379], ["Sc", 0.5937, 0.402, 0.3116], ["O", 0.9989, 0.9693, 0.2716], ["O", 0.0386, 0.7045, 0.6505]]}, "run_times": ["r²SCAN and HSE06 on the channel's crystal in our DFT code (4 atoms): 11 s on 16 vCPUs (Intel Xeon).", "melt and quench of the insulator on the channel with PET-MAD, 10 runs (292 atoms): 1,106 to 3,552 s each on 16 vCPUs (AMD EPYC).", "r²SCAN relaxation of the stack in our DFT code, 10 runs (382 atoms): 344 to 831 s each on 16 vCPUs (AMD EPYC).", "melt, quench and vibrations of the glass with PET-MAD, on its energy's gradient, 6 runs (110 atoms): 3,779 to 4,012 s each on 4 vCPUs (AMD EPYC).", "r²SCAN relaxation of the glass in our DFT code, 6 runs (110 atoms): 119 to 626 s each on 16 vCPUs (AMD EPYC, Intel Xeon).", "levels of the glass in our DFT code, once with HSE06 and twice with dielectric-dependent PBE0, 6 runs (110 atoms): 227 to 1,160 s each on 16 vCPUs (AMD EPYC, Intel Xeon)."]}